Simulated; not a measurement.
{"formula": "LaInAl", "space_group": "Pnma", "property": "relaxed structure and formation energy", "method": {"name": "r²SCAN", "program": "dft", "known_error": "On alloys and other crystals with few anions or none in our tests, it missed measured formation enthalpies by 0.05 eV per atom and volumes by 1.5% on average. Its competing phases and elements may have used any of our builds. Put on one zero, their energies agreed within 0.13 meV per atom in nine of ten, but about one magnetic run in fifty ended in another state."}, "notes": ["A learned potential took the relaxation's first steps, and DFT finished it. No distortion of lower symmetry was looked for, except any that an order of spins or orbitals brings, so the crystal may be unstable against one.", "The hull is built from a list of measured and predicted phases of these elements, in the same method. Most of those were relaxed by a learned potential and then loosely by DFT, which in a few left the potential's cell as it was.", "The states at the Fermi level are averaged over about 0.1 eV.", "The formation energy is relative to double hcp La, tetragonal In and fcc Al.", "Our list of phases has no other structure of this formula, so none was compared."], "caution": "Some of these results are doubtful; see the notes after them.", "structure": {"cell": {"a": 7.68, "b": 4.654, "c": 8.784}, "sites": [["La", "4c", 0.0027, 0.25, 0.1914], ["In", "4c", 0.1849, 0.25, 0.5848], ["Al", "4c", 0.2989, 0.25, 0.9087]], "relaxed_in": "r²SCAN", "before_relaxation": {"source": "a calculated one from the Alexandria database", "space_group": "Pnma", "cell": {"a": 7.625, "b": 4.67, "c": 8.819}, "sites": [["La", "4c", 0.0038, 0.25, 0.1913], ["In", "4c", 0.183, 0.25, 0.5835], ["Al", "4c", 0.2942, 0.25, 0.9068]]}}, "values": {"formation_energy_eV_per_atom": -0.568, "energy_above_hull_meV_per_atom": 38, "cohesive_energy_eV_per_atom": 3.88, "band_gap_eV": 0.0, "states_at_fermi_level_per_eV_per_atom": 0.46, "unenhanced_sommerfeld_coefficient_mJ_per_K2_per_mol_of_atoms": 1.08, "density_g_per_cm3": 5.94, "volume_Å3_per_atom": 26.17, "magnetic_order": "ferromagnetic", "kind_of_order_is_decided_in_this_method": true, "net_moment_μB_per_formula_unit": 0.44, "dimensions_of_bonding": 3, "is_polar": false, "nearest_neighbours_Å": {"In–Al": 2.8, "La–Al": 3.37}, "neighbours": {"La": "6 Al (3 at 3.37, 2 at 3.40 and 1 at 3.85 Å), 6 In at 3.37 to 3.73 Å and 4 La (2 at 3.98 and 2 at 4.09 Å)", "In": "4 Al (2 at 2.80, 1 at 2.96 and 1 at 2.98 Å) and 6 La at 3.37 to 3.73 Å", "Al": "4 In (2 at 2.80, 1 at 2.96 and 1 at 2.98 Å) and 6 La (3 at 3.37, 2 at 3.40 and 1 at 3.85 Å)"}, "shortest_distances_of_other_pairs_Å": {"In–In": 3.96}, "lowest_mixture_of_other_formulas": [{"formula": "LaAl2", "space_group": "Fd-3m", "share_of_atoms": 0.5, "formation_energy_eV_per_atom": -0.541, "structure_is_from": "the Materials Project"}, {"formula": "LaIn2", "space_group": "Imma", "share_of_atoms": 0.5, "formation_energy_eV_per_atom": -0.67, "structure_is_from": "the Materials Project"}], "energy_above_that_mixture_meV_per_atom": 38}, "notes_on_the_results": {"notes": ["DFT often gives a metal weak moments that the real one lacks, so this one's may not be real."]}, "run_times": {"relaxation_and_ground_state": ["The learned potential PET-MAD, first guess at the structure, which DFT may not use (12 atoms): 13 s on 4 vCPUs (AMD EPYC).", "r²SCAN single point, 7 runs (12 atoms): from 20 s (45 k-points, spin-polarised) to 3.3 min (108 k-points, spin-polarised, light settings) on 4 vCPUs (Intel Xeon), summing to 8.4 min.", "r²SCAN single point, 10 runs: from 6 s (12 atoms, 320 k-points) to 50 s (24 atoms, 60 k-points, spin-polarised, light settings) on 16 vCPUs, summing to 4.5 min.", "r²SCAN relaxation, 2 runs (12 atoms): 16 s (320 k-points, 4 steps) and 42 s (128 k-points, spin-polarised, 7 steps) on 16 vCPUs (Intel Xeon).", "r²SCAN single point with band energies (12 atoms, 320 k-points, bands at 148 k-points, spin-polarised): 66 s on 16 vCPUs (Intel Xeon).", "Together these used 2.3 vCPU-hours."]}}